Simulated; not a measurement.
{"formula": "Ba4InGa3", "space_group": "Pmm2", "property": "magnetic ground state among collinear orders", "method": {"name": "r²SCAN", "program": "dft", "known_error": "On metals with no moment on V to Ni or in an f shell in our tests, it told rightly whether a magnet has a net moment or is an antiferromagnet in 4 of 7, gave moments to 7 of 18 that have no magnetic order, and made weak magnets' moments several times too large. Its competing phases and elements may have used any of our builds. Put on one zero, their energies agreed within 0.13 meV per atom in nine of ten, but about one magnetic run in fifty ended in another state."}, "notes": ["The moments are spins alone, and a site's is that within a sphere whose radius is about 0.4 of its atom's shortest bond.", "A label such as Ba1 counts that element's sites, in the structure's order."], "caution": "Some of these results are doubtful; see the notes after them.", "structure": {"cell": {"a": 4.641, "b": 5.187, "c": 12.282}, "sites": [["Ba", "1a", 0, 0, 0], ["Ba", "1b", 0, 0.5, 0.4863], ["Ba", "1c", 0.5, 0, 0.2759], ["Ba", "1d", 0.5, 0.5, 0.7796], ["In", "1a", 0, 0, 0.6925], ["Ga", "1b", 0, 0.5, 0.1893], ["Ga", "1c", 0.5, 0, 0.5696], ["Ga", "1d", 0.5, 0.5, 0.084]], "relaxed_in": "r²SCAN", "starting_structure": "a calculated one from the Alexandria database"}, "values": {"magnetic_order": "ferromagnetic", "kind_of_order_is_decided_in_this_method": false, "net_moment_μB_per_formula_unit": 2.2, "magnetisation_T": 0.087, "site_moments_μB": {"Ba1": 0.1, "Ba2": 0.1, "Ba3": 0.1, "Ba4": 0.1, "In": 0.07, "Ga1": 0.07, "Ga2": 0.11, "Ga3": 0.08}, "spin_polarisation_at_fermi_level_percent": -14, "list_of_orders": [{"order": "parallel spins", "energy_meV_per_magnetic_atom": 0}, {"order": "no moments", "energy_meV_per_magnetic_atom": 5.3}]}, "ground_state": {"method": "r²SCAN", "program": "dft", "energy_above_hull_meV_per_atom": 55}, "notes_on_the_results": {"notes": ["By their coarse meshes of k-points, the list's energies can be several meV off.", "The polarisation is averaged over about 0.1 eV, and is negative since it favours the minority spin.", "The magnetic order is undecided, since the lowest states are too close to rank with confidence. One of them has a net moment of 0.6 μB per formula unit, and the values are for another. DFT often gives a metal weak moments that the real one lacks, so this one's may not be real.", "No state is clearly lower than this one, of those found from seven collinear starts. The list's distances and energies, per Ba or In or Ga atom, are from rougher runs with fewer k-points, on the structure relaxed from parallel spins. With the two compared states relaxed and with the full k-points, the best other state lies 5.0 meV per Ba or In or Ga atom higher. One rougher run, whose opposed spins are slight within the atomic spheres, ended 1.9 meV per Ba or In or Ga atom above parallel spins, and isn't counted among the other states. So parallel spins may lead by less or not at all."]}}